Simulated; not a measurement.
{"formula": "GaAlSb2", "space_group": "P-4m2", "property": "self-trapping of a carrier as a small polaron", "of": {"carrier": "hole"}, "method": {"name": "r²SCAN+rVV10 supercell at one k-point, searched from several distortions in PBEsol, with the carrier's self-interaction avoided by taking its energy from an orbital of the distorted, neutral cell and its forces from a run with a twentieth of it", "program": "VASP 6.6.1, with our DFT code for the permittivities", "known_error": "In 34 cases in oxides and halides, of which only three were free holes, it agreed with measurement on whether a carrier traps itself."}, "notes": ["A starting distortion around a single atom was calculated for Sb and Ga, and for no other element.", "The values leave out spin–orbit coupling.", "The remaining notes are on the crystal's structure and ground state.", "Without spin–orbit coupling, a narrow gap in r²SCAN+rVV10 of a compound of Sb, Te, Hg or Tl can be too wide as well as too narrow.", "With spin–orbit coupling a gap in r²SCAN+rVV10 is usually too narrow, so it needn't be nearer the real one than the gap without."], "caution": "Some of these results are doubtful; see the notes after them.", "structure": {"cell": {"a": 4.338, "c": 6.129}, "sites": [["Ga", "1a", 0, 0, 0], ["Al", "1c", 0.5, 0.5, 0.5], ["Sb", "2g", 0, 0.5, 0.2487]], "relaxed_in": "r²SCAN+rVV10", "starting_structure": "an ordered model of a disordered alloy, made by putting other elements into a structure from the Materials Project or the Crystallography Open Database and relaxing it with the learned potential PET-OMat"}, "values": {"trapping_energy_eV": 0.0}, "ground_state": {"method": "r²SCAN+rVV10", "program": "our DFT code", "energy_above_hull_meV_per_atom": 4, "magnetic_order": "none"}, "notes_on_the_results": {"notes": ["The supercell has 48 atoms, and its images lie 11.5 Å apart. In that cell, at one mean-value k-point, away from Γ, VASP relaxed two starting distortions with PBEsol, in which none bound the hole, and then the likeliest of them with r²SCAN+rVV10. In r²SCAN+rVV10, at that k-point, the undistorted cell's highest filled orbital is 76% on Sb, 17% on Ga and 7% on Al, counting only what lies within spheres about the atoms.", "No self-trapped hole was found. From the likeliest starting structure it spread too far to count as localised in both functionals, even when the forces that it exerts on the atoms were artificially increased. So the trapping energy is given as 0. A large polaron, wider than the cell, isn't ruled out.", "Another form of this crystal is 1 meV per atom lower, so this one may be unstable to a distortion that this supercell can't hold."]}, "run_times": {"this_property": ["Our DFT code, r²SCAN single point, 2 runs (4 atoms): 5 s (72 k-points) and 13 s (360 k-points) on 4 vCPUs.", "Our DFT code, r²SCAN single point with band energies, 4 runs (4 atoms, 245 k-points): from 7 s (bands at 7 k-points) to 17 s (bands at 100 k-points) on 4 vCPUs, summing to 45 s.", "Our DFT code, r²SCAN DFPT Γ-point phonons, permittivity and Born charges with their ground state (4 atoms, 245 k-points, 1,568-point k-mesh for the density and further k-points of its own for the field's response): 66 s on 16 vCPUs (Intel Xeon)."]}}